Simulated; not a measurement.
{"formula": "RbIO4", "space_group": "I4_1/a", "property": "point defect", "of": {"defect": "Sr on Rb's site"}, "method": {"name": "r²SCAN supercell at one k-point, searched from several starting structures in PBEsol, corrected for its size, and set against HSE06's band edges", "program": "VASP 6.6.1, with our DFT code for the band edges and the permittivity, and pydefect 0.10.1 for the correction"}, "notes": ["Charges from +1 to −1 were calculated, in a supercell of 60 atoms whose images lie 11.4 Å apart. There, at one mean-value k-point, away from Γ, VASP relaxed ten defect structures with PBEsol, and then, with r²SCAN, the best at each charge that the defect held. A relaxation stops, often at its first step in the second functional, once it is predicted to gain under 4 meV more in the first or 8 meV in the second, and that gain is counted. One that runs out of steps may have up to 50 meV left. The size correction (after Kumagai and Oba) uses a static permittivity of 4.9 to 5.6 by axis.", "The remaining notes are on the crystal's structure and ground state.", "The gap in r²SCAN is typically 20 to 30% too narrow, by our tests."], "caution": "Some of these results are doubtful; see the notes after them.", "values": {"host_band_gap_eV": 4.57, "stable_charges": [1, 0], "further_charges_may_be_stable": true, "transition_levels": [{"charges": "+1/0", "above_valence_band_eV": null, "below_conduction_band_eV": null}], "formation_energy_with_fermi_level_at_valence_band_top_eV": {"+1": -2.67, "0": null}, "formation_energy_with_fermi_level_in_mid_gap_eV": -0.38, "growth_for_these_energies": {"chemical_potentials_from_elements_at_0_K_eV": {"Sr": -7.32, "Rb": -3.58}, "in_equilibrium_with": ["the phases into which the crystal would decompose, in its place", "solid RbIO₃ from the Materials Project", "solid Sr(IO₃)₂", "solid Sr₅I₂O₁₂ (structure by analogy)"]}, "unpaired_electrons": {"+1": 0, "0": 1}}, "structure": {"origin_choice": 2, "cell": {"a": 5.954, "c": 12.894}, "sites": [["Rb", "4a", 0, 0.25, 0.125], ["I", "4b", 0, 0.25, 0.625], ["O", "16f", 0.1263, 0.0386, 0.7027]], "relaxed_in": "r²SCAN", "starting_structure": "a measured one from the Crystallography Open Database"}, "ground_state": {"method": "r²SCAN", "program": "our DFT code", "energy_above_hull_meV_per_atom": 93, "magnetic_order": "none"}, "notes_on_the_results": {"notes": ["Aligned by the mean electrostatic potential, HSE06's valence-band top lies 0.85 eV below r²SCAN's, and its conduction-band bottom 0.45 eV above r²SCAN's, whose gap is 3.27 eV with the supercell's settings. These values leave out spin–orbit coupling, which hardly changes the ground state's gap. Unless it is said below, a deep level stays put while those edges move, so its depth changes by that edge's shift.", "It isn't known whether the defect can turn negative.", "At a charge of +1, it has 8 O at 2.65 to 2.71 Å, where Rb had 8 O at 2.91 to 2.98 Å. At a charge of 0 the defect has the localised electron. 29% of its orbital is on one O, with 43% in all on three more O and 22% on one I nearby. The first O's bond to I, of 1.77 Å, lengthens by 0.10 Å, and its 2 bonds to Rb, of 2.90 to 3.12 Å, shorten by between 0.01 and 0.34 Å. The O moves 0.40 Å relative to those neighbours.", "By these energies the crystal can't form from I₂ and O₂ at 1000 K and 1 bar (−1.06 eV for I and −1.10 eV for O), so, of the growths that its competing phases allow, the one that needs the least of those gases is taken, whether or not it is the best. These energies put the crystal 88 meV per atom above its competing phases of other formulas, so it is taken as level with them, which narrows the chemical potentials' range or fixes them.", "The following capture's numbers are only for information, and aren't settled, since the energy of one of its two charges isn't. At a charge of 0 the defect can capture a hole from the valence-band top, which frees 3.10 eV. The atoms then move, by 5.1 amu^½ Å in mass-weighted distance, and give 1.47 eV to phonons, so the emission peaks at 1.64 eV. Of that relaxation, 0.25 eV is the correction for the cell's size, mostly for the ions' polarisation beyond it. The motion and its forces are only those within the cell. By the forces that set off that motion, the phonons' mean energy is 50 meV, and so the Huang–Rhys factor is 29. That makes the band 0.64 eV wide at half its height in the cold, and 0.74 eV at 300 K. The two states' parabolas cross 0.46 eV up, which is the classical barrier to capture without light. Any error in HSE06's gap passes into these energies.", "At a charge of −1 the extra electrons spread widely from each of the search's usual starting structures that settled in PBEsol, whose conduction band lies too low. So four distorted starting structures were relaxed again at a k-point where that band lies 0.33 eV higher. None gave a settled structure with those electrons localised in the gap. A DX centre isn't ruled out.", "At a charge of 0 the electron is loosely trapped. In our tests such ones came out up to 1.1 eV deeper than in HSE06, so that charge's energy and levels aren't settled.", "These numbers aren't settled, and are only for information. With the Fermi level at the valence-band top, the formation energy came out at 0.44 eV at a charge of 0. A localised carrier's energy is from an orbital of the distorted cell without it, and moves with its band edge from r²SCAN to HSE06. Counted from the valence-band top, the runs put the level (+1/0) at 3.10 eV.", "With the Fermi level less than 2.67 eV above the valence-band top its energy is below zero, so it would form until it had pushed the Fermi level back. No growth is in equilibrium with so unstable a crystal. Its own atoms' chemical potentials are on average 0.09 eV higher than those that are used, and one element's may be many times that, which would shift the formation energies, but not the levels.", "Only the nearest neighbours are listed, so longer bonds may be left out. HSE06 often makes so wide a gap too narrow, by a few tenths of an eV or, in the widest, by over 2 eV, so levels may lie further from one edge or both than is given, and one just inside the true gap may be missed. The edges' error also passes into the formation energies of charged states, and of those with a shallow or localised carrier."], "on_the_method": {"known_error": "Twenty donors' levels were 0.15 eV from measured ones on average, but the seven deeper than 0.1 eV were 0.4 off and the worst 1.4; formation energies were 0.5 eV off for Schottky and Frenkel pairs, nearly all in halides, and a like calculation of neutral oxygen vacancies was 0.8 eV off."}}, "run_times": {"this_property": ["Our DFT code, r²SCAN single point (12 atoms, 36 k-points): 10 s on 4 vCPUs (Intel Xeon).", "Our DFT code, HSE06 single point with band energies (12 atoms, 32 k-points, bands at 1 k-point): 41 s on 16 vCPUs (Intel Xeon).", "Our DFT code, r²SCAN single point with band energies (12 atoms, 75 k-points, bands at 4 k-points): 18 s on 4 vCPUs (Intel Xeon).", "Our DFT code, r²SCAN DFPT Γ-point phonons, permittivity and Born charges with their ground state (12 atoms, 36 k-points, further k-points of its own for the field's response): 31 s on 16 vCPUs (Intel Xeon).", "pydefect, finite-size charge corrections, 15 runs: 2 to 3 s each on 4 vCPUs (Intel Xeon), summing to 32 s.", "Its runs, timed or not, include those on the perfect crystal, and any on an element, but not those behind its hull of competing phases."]}}